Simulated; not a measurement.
{"formula": "Li3Ir2H9", "space_group": "P6_3/mmc", "property": "Bader charges", "method": {"name": "r²SCAN, with Bader's analysis of the density", "program": "our DFT code", "known_error": "In our tests on over 100 crystals, our DFT code's and VASP's mean charges of an element differed by 0.01 e in the median, and by about 0.3 e at most, in perchlorates, where our DFT code's match a calculation with all the electrons."}, "notes": ["Sites are numbered by element in the order of the structure's list, and are given only where an element's atoms differ by 0.05 e or more.", "A Bader charge is not an oxidation state: in a salt it's usually smaller, and in an alloy it also counts how the atoms share the space.", "Our own script averages the atoms' charges, and gives any maximum of the density on a bond between two like atoms of a non-metal or metalloid to those atoms.", "The values leave out spin–orbit coupling.", "The remaining notes are on the crystal's structure and ground state.", "The gap in r²SCAN is typically 20 to 30% too narrow, by our tests."], "values": {"mean_charges_e": {"Li": 0.91, "Ir": -0.07, "H": -0.29}, "charges_of_unlike_sites_e": {"H1": -0.34, "H2": -0.26}, "mean_basin_volumes_Å3": {"Li": 3.8, "Ir": 22.3, "H": 7.2}}, "structure": {"cell": {"a": 4.638, "c": 12.928}, "sites": [["Li", "2b", 0, 0, 0.25], ["Li", "4f", "1/3", "2/3", 0.0684], ["Ir", "4f", "1/3", "2/3", 0.6533], ["H", "6h", 0.4991, 0.9982, 0.25], ["H", "12k", 0.1827, 0.3654, 0.5723]], "relaxed_in": "r²SCAN", "starting_structure": "a calculated one from the Alexandria database"}, "ground_state": {"method": "r²SCAN", "program": "our DFT code", "energy_above_hull_meV_per_atom": 31, "magnetic_order": "none"}, "run_times": {"this_property": ["Our DFT code, r²SCAN single point with Bader charges (28 atoms, 192 k-points): 19 s on 4 vCPUs (Intel Xeon)."]}}